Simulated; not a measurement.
{"material": "amorphous ErTaO₄ on monolayer WS₂", "family": "amorphous insulators on monolayer channels", "design": {"channel": "WS2", "host": "Ta", "guest": "Er", "share": 0.5, "nitrogen": 0}, "what": "one cell of amorphous ErTaO₄", "formula": "Er16Ta16O64", "method": "Quenched from the melt with the learned potential PET-MAD, which also gave the vibrations, and relaxed with its cell in r²SCAN (our DFT code). The gap with vibrations is from one snapshot, so its difference from the gap at rest is noisy. A gap is at Γ. It passes over one filled level for every 20 anions, and up to as many empty ones that are spread over fewer than ten atoms. The optical permittivity is from r²SCAN in VASP.", "check_against_measurements": {"summary": "This method failed its check, against 20 barriers for holes by photoemission on MoS₂ and WS₂ of one or more layers. A change of insulator was 1.31 eV off (root mean square), where 0.5 was allowed and predicting no change gives 1.28. The values were 1.0 eV off, and the worst, one each of TiO₂ and ZnO, 2.5 eV. Three changes of channel on silica were 0.95 eV off, against 0.57. Six conduction edges by internal photoemission were from 0.4 eV too low to 1.4 eV too high. These figures are from before hydrogen was tethered to the anions in the melt. The channel's gap, which the barrier for electrons subtracts, is unchecked, as are the density, the permittivity and the bonds.", "properties": {}}, "known_limit": "Where our DFT code holds a lanthanide's 4f shell in the core, it uses pslibrary's PAW files with an added f projector. That projector was set by agreement with VASP, so a repeat in VASP isn't wholly independent.", "caveats": ["The learned potential treated Er as Y. DFT has Er with its 4f shell in the core, so the edges leave out any 4f levels.", "By our own rule, a cell is partly crystallised if its cations' strongest Bragg peak is over half a perfect crystal's. Glassy ones have 0.15 to 0.4 of it, and some lie between.", "The hybrid's gaps of these glasses can miss those of real films by about 2 eV either way. Silica's is 9.9 eV against a measured 8.9 (Afanas'ev and Stesmans, 2000)."], "quench_ps": 13.8, "partly_crystallised": false, "density_g_cm3": 8.215, "optical_permittivity_zz": 3.861, "gap_ev": {"r2scan": 4.165, "hse06": 5.24, "dielectric_dependent_pbe0": 6.094, "dielectric_dependent_pbe0_with_vibrations": 5.669}, "cations": {"Er": {"anions_around": 6.938, "median_bond_angstrom": 2.288}, "Ta": {"anions_around": 5.812, "median_bond_angstrom": 1.971}}, "largest_force_left_ev_angstrom": 0.054, "structure_from_learned_potential": {"lattice_angstrom": [[11.125, 0.0, 0.0], [0.0, 11.125, 0.0], [0.0, 0.0, 11.125]], "sites_fractional": [["Er", 0.6289, 0.792, 0.0409], ["O", 0.504, 0.1946, 0.0212], ["Er", 0.0563, 0.7229, 0.7347], ["O", 0.7083, 0.0733, 0.8197], ["O", 0.5714, 0.2057, 0.2894], ["O", 0.6248, 0.8488, 0.8391], ["Er", 0.4385, 0.0972, 0.1968], ["Er", 0.8954, 0.0426, 0.7711], ["Ta", 0.9414, 0.3894, 0.7481], ["Er", 0.3114, 0.9569, 0.7807], ["Ta", 0.9419, 0.2656, 0.4809], ["Ta", 0.9065, 0.2539, 0.0622], ["Ta", 0.2725, 0.7686, 0.0071], ["O", 0.3945, 0.3019, 0.6108], ["O", 0.0294, 0.1328, 0.4127], ["O", 0.9679, 0.9559, 0.608], ["O", 0.0289, 0.3576, 0.1193], ["O", 0.9091, 0.3831, 0.9238], ["Er", 0.1467, 0.2656, 0.2578], ["O", 0.3953, 0.7902, 0.8997], ["O", 0.7308, 0.9331, 0.6135], ["O", 0.2143, 0.1015, 0.662], ["O", 0.0401, 0.1303, 0.141], ["O", 0.1476, 0.6874, 0.9299], ["O", 0.4699, 0.8701, 0.6748], ["O", 0.9977, 0.3625, 0.3557], ["Er", 0.1225, 0.5155, 0.4383], ["O", 0.562, 0.7301, 0.2218], ["O", 0.0136, 0.5396, 0.7899], ["Ta", 0.5306, 0.7066, 0.7654], ["O", 0.8381, 0.8052, 0.1977], ["O", 0.0384, 0.8982, 0.1074], ["O", 0.4963, 0.5012, 0.2765], ["O", 0.9981, 0.8729, 0.3966], ["O", 0.7999, 0.6844, 0.9774], ["Er", 0.6779, 0.0994, 0.0173], ["O", 0.7856, 0.2458, 0.4285], ["O", 0.4879, 0.9791, 0.344], ["O", 0.7844, 0.4542, 0.7389], ["O", 0.4747, 0.4273, 0.0443], ["Ta", 0.6068, 0.9733, 0.721], ["O", 0.3278, 0.6477, 0.122], ["O", 0.5589, 0.9686, 0.0891], ["O", 0.2741, 0.6503, 0.4035], ["Er", 0.0743, 0.5004, 0.984], ["O", 0.7453, 0.3337, 0.0714], ["O", 0.2051, 0.8389, 0.6673], ["Er", 0.6831, 0.3568, 0.2752], ["O", 0.394, 0.6424, 0.6841], ["O", 0.2913, 0.872, 0.4646], ["Ta", 0.8642, 0.8594, 0.5026], ["O", 0.6474, 0.6555, 0.6666], ["O", 0.6689, 0.4886, 0.4337], ["O", 0.4699, 0.0757, 0.7979], ["O", 0.346, 0.2727, 0.8228], ["O", 0.1166, 0.3306, 0.7774], ["O", 0.2894, 0.8837, 0.1426], ["Er", 0.7937, 0.5655, 0.5659], ["O", 0.745, 0.5529, 0.2189], ["O", 0.902, 0.7254, 0.6069], ["O", 0.7855, 0.9702, 0.39], ["O", 0.9507, 0.4319, 0.5719], ["Ta", 0.9112, 0.8077, 0.0092], ["O", 0.5699, 0.6228, 0.9083], ["Ta", 0.3611, 0.4807, 0.1761], ["Ta", 0.3697, 0.2935, 0.9969], ["Ta", 0.3023, 0.7197, 0.5558], ["O", 0.9612, 0.8595, 0.8548], ["Er", 0.3912, 0.8146, 0.3051], ["O", 0.2622, 0.1427, 0.0192], ["O", 0.2524, 0.4297, 0.0182], ["Er", 0.6955, 0.4671, 0.924], ["O", 0.5936, 0.3346, 0.8115], ["Er", 0.9142, 0.994, 0.2446], ["Er", 0.6311, 0.0813, 0.4247], ["O", 0.5842, 0.1318, 0.6123], ["O", 0.9878, 0.6374, 0.1116], ["Ta", 0.604, 0.6341, 0.3587], ["O", 0.7496, 0.7195, 0.4172], ["O", 0.2235, 0.4551, 0.2746], ["O", 0.2039, 0.9258, 0.9419], ["O", 0.8118, 0.1486, 0.1703], ["O", 0.7946, 0.9272, 0.0182], ["O", 0.9282, 0.2226, 0.6628], ["Ta", 0.8802, 0.6486, 0.2421], ["O", 0.2331, 0.0719, 0.2521], ["O", 0.1656, 0.6232, 0.5993], ["O", 0.4877, 0.7032, 0.455], ["Ta", 0.4994, 0.2335, 0.7262], ["Ta", 0.1718, 0.0202, 0.0973], ["Er", 0.1356, 0.9805, 0.5026], ["O", 0.9136, 0.1485, 0.9335], ["O", 0.3433, 0.291, 0.1799], ["O", 0.1636, 0.3212, 0.5243], ["O", 0.9611, 0.6086, 0.3803], ["Ta", 0.2287, 0.2696, 0.6681]]}, "structure_after_r2scan": {"lattice_angstrom": [[11.224, 0.01, -0.098], [0.01, 10.898, -0.142], [-0.098, -0.142, 10.901]], "sites_fractional": [["Er", 0.6402, 0.7959, 0.0503], ["O", 0.4918, 0.1932, 0.0186], ["Er", 0.0597, 0.7234, 0.7365], ["O", 0.7044, 0.081, 0.8336], ["O", 0.5826, 0.2018, 0.2715], ["O", 0.623, 0.8502, 0.8476], ["Er", 0.4335, 0.098, 0.1947], ["Er", 0.8869, 0.0363, 0.7721], ["Ta", 0.9497, 0.3863, 0.7492], ["Er", 0.3151, 0.9586, 0.7797], ["Ta", 0.936, 0.256, 0.481], ["Ta", 0.914, 0.2514, 0.0584], ["Ta", 0.2743, 0.7721, 0.0054], ["O", 0.4029, 0.3057, 0.5988], ["O", 0.0213, 0.119, 0.4127], ["O", 0.9746, 0.9517, 0.6133], ["O", 0.0317, 0.358, 0.1205], ["O", 0.9147, 0.3863, 0.9262], ["Er", 0.1455, 0.2668, 0.2665], ["O", 0.3908, 0.7882, 0.8922], ["O", 0.7422, 0.9336, 0.6306], ["O", 0.2256, 0.0992, 0.6473], ["O", 0.0358, 0.1306, 0.1492], ["O", 0.1417, 0.6921, 0.9358], ["O", 0.4715, 0.8685, 0.6767], ["O", 0.9819, 0.3527, 0.3512], ["Er", 0.1156, 0.5134, 0.4382], ["O", 0.5644, 0.7301, 0.2242], ["O", 0.0191, 0.5408, 0.7961], ["Ta", 0.5338, 0.7028, 0.7677], ["O", 0.8241, 0.8093, 0.1945], ["O", 0.04, 0.8963, 0.1136], ["O", 0.4807, 0.5085, 0.29], ["O", 0.9913, 0.8624, 0.3943], ["O", 0.8039, 0.68, 0.9701], ["Er", 0.6702, 0.1102, 0.0319], ["O", 0.7791, 0.2377, 0.4327], ["O", 0.4815, 0.984, 0.3455], ["O", 0.7932, 0.4542, 0.7363], ["O", 0.4602, 0.4323, 0.0515], ["Ta", 0.6074, 0.9756, 0.728], ["O", 0.3249, 0.6583, 0.1317], ["O", 0.5609, 0.9698, 0.0955], ["O", 0.2731, 0.6409, 0.4025], ["Er", 0.0694, 0.5094, 0.995], ["O", 0.7458, 0.3253, 0.0571], ["O", 0.2061, 0.8392, 0.6667], ["Er", 0.7092, 0.3429, 0.2694], ["O", 0.3987, 0.6345, 0.6814], ["O", 0.2887, 0.868, 0.46], ["Ta", 0.8635, 0.857, 0.5079], ["O", 0.6505, 0.6503, 0.6672], ["O", 0.6759, 0.4824, 0.4261], ["O", 0.4705, 0.0803, 0.7935], ["O", 0.3479, 0.2783, 0.8135], ["O", 0.1234, 0.331, 0.7544], ["O", 0.2988, 0.8964, 0.1396], ["Er", 0.7975, 0.5605, 0.5649], ["O", 0.7458, 0.5457, 0.2089], ["O", 0.9039, 0.7202, 0.6118], ["O", 0.7841, 0.9724, 0.3966], ["O", 0.9561, 0.4265, 0.5707], ["Ta", 0.912, 0.8082, 0.0101], ["O", 0.5746, 0.6237, 0.915], ["Ta", 0.3499, 0.4847, 0.1824], ["Ta", 0.3595, 0.2966, 0.9948], ["Ta", 0.3033, 0.7153, 0.5556], ["O", 0.9581, 0.8589, 0.8541], ["Er", 0.3924, 0.8139, 0.3031], ["O", 0.2466, 0.1514, 0.0135], ["O", 0.2434, 0.4351, 0.0156], ["Er", 0.7122, 0.4766, 0.9198], ["O", 0.5953, 0.3475, 0.8108], ["Er", 0.9122, 0.995, 0.25], ["Er", 0.6292, 0.083, 0.4197], ["O", 0.5898, 0.1308, 0.611], ["O", 0.982, 0.6449, 0.1219], ["Ta", 0.5975, 0.6288, 0.3605], ["O", 0.7527, 0.7171, 0.4154], ["O", 0.2042, 0.4599, 0.2681], ["O", 0.2032, 0.9282, 0.9379], ["O", 0.8157, 0.1574, 0.1773], ["O", 0.7996, 0.936, 0.0195], ["O", 0.9241, 0.2159, 0.664], ["Ta", 0.87, 0.6516, 0.2509], ["O", 0.2329, 0.0788, 0.2538], ["O", 0.1672, 0.6188, 0.6014], ["O", 0.4867, 0.7075, 0.4578], ["Ta", 0.5036, 0.2408, 0.7228], ["Ta", 0.1679, 0.0242, 0.0973], ["Er", 0.1334, 0.9717, 0.503], ["O", 0.9407, 0.1463, 0.9266], ["O", 0.3365, 0.2936, 0.1849], ["O", 0.1718, 0.3146, 0.4976], ["O", 0.9526, 0.5992, 0.3872], ["Ta", 0.2386, 0.27, 0.6492]]}, "run_times": ["r²SCAN and HSE06 on the channel in our DFT code, 2 runs (3 to 12 atoms): 22 to 28 s each on 16 vCPUs (AMD EPYC, Intel Xeon).", "melt, quench and vibrations of the glass with PET-MAD, 6 runs (96 atoms): 819 to 1,031 s each on 4 vCPUs (Intel Xeon).", "r²SCAN relaxation of the glass in our DFT code, 6 runs (96 atoms): 144 to 791 s each on 16 vCPUs (AMD EPYC, Intel Xeon).", "levels of the glass in our DFT code, once with HSE06 and twice with dielectric-dependent PBE0, 6 runs (96 atoms): 209 to 1,172 s each on 16 vCPUs (AMD EPYC, Intel Xeon).", "melt and quench of the film with PET-MAD, 16 runs (120 atoms): 681 to 2,093 s each on 4 vCPUs (AMD EPYC, Intel Xeon).", "relaxation of the sheet on the film with PET-MAD and D3, 16 runs (156 atoms): 253 to 636 s each on 4 vCPUs (AMD EPYC, Intel Xeon).", "r²SCAN+rVV10 relaxation of the stack in our DFT code, 16 runs (156 atoms): 68 to 209 s each on 16 vCPUs (AMD EPYC, Intel Xeon)."]}